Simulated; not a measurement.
{"formula": "LuMn6Ge6", "space_group": "P6/mmm", "property": "optical response and colour of a metal", "method": {"name": "r²SCAN", "program": "dft", "known_error": "In our tests on 21 metals, its reflectance near 633 nm missed the measured one by 4 percentage points in the median, but by 19 to 28 in copper, TiN and AuAl₂, and in an earlier test by 38 in VN."}, "notes": ["The spectrum is that of independent particles, without local fields or spin–orbit coupling. The free electrons' damping isn't calculated, but taken as 0.1 eV. The transitions between bands are smeared by 0.1 eV, and their lifetimes, which would smooth peaks and dips, are left out.", "A reflectance is a flat surface's at normal incidence, and the colour is that of its mirror reflection in daylight. They and ε are means over polarisations. The film is free-standing and has that mean ε, and the sunlight is AM1.5G. The sphere is far smaller than the wavelength, and a value for a range is a mean over photon energy.", "These are the figures of the magnetic order that is given, and can change much with that order. The plasma energy and colour can be far off if the moments are false.", "The lowest plasmon is taken as the first energy at which ε₁ rises through zero with an ε₂ under 2, or under 5 if that zero is sharp. The strongest peak of energy loss can lie far higher. Over 8 eV ε₁ often grazes zero, so the plasmon can be many eV wide, and another zero could have counted. Its energy hasn't been tested against measurement.", "The remaining notes are on the crystal's structure and ground state.", "r²SCAN can give a metal moments that are too large, or that the real one lacks, and can choose the wrong order."], "values": {"unscreened_plasma_energy_of_free_electrons_eV": 2.09, "least_unscreened_plasma_energy_over_polarisations_eV": 1.37, "polarisation_of_plasmon_and_onset": "across c", "lowest_plasmon_eV": 19.24, "interband_onset_eV": null, "reflectance_percent": {"450 nm": 46, "550 nm": 49, "633 nm": 55, "650 nm": 54}, "permittivity_at_633_nm": {"ε1": 4.9, "ε2": 25}, "interband_ε2": {"0.5 eV": 58, "0.75 eV": 33, "1 eV": 32, "1.25 eV": 30, "1.5 eV": 28, "2 eV": 25, "3 eV": 17, "5 eV": 13}, "colour_CIELAB": {"L*": 76, "a*": 4, "b*": 5, "C*": 6}, "sunlight_absorbed_by_an_opaque_piece_percent": 47, "daylight_through_a_10_nm_film_percent": 24, "width_of_hyperbolic_range_eV": 0.0, "absorption_of_a_small_sphere_in_water_um2_per_um3": {"400 to 700 nm": 12, "700 to 1350 nm": 4.0}, "mean_interband_ε2_from_800_to_2500_nm": 34}, "structure": {"cell": {"a": 5.153, "c": 8.113}, "sites": [["Lu", "1a", 0, 0, 0], ["Mn", "6i", 0.5, 0, 0.2507], ["Ge", "2c", "1/3", "2/3", 0], ["Ge", "2d", "1/3", "2/3", 0.5], ["Ge", "2e", 0, 0, 0.3425]], "relaxed_in": "r²SCAN", "starting_structure": "a measured one from the Crystallography Open Database"}, "ground_state": {"method": "r²SCAN", "program": "dft", "energy_above_hull_meV_per_atom": 2, "magnetic_order": "antiferromagnetic"}, "notes_on_the_results": {"notes": ["The free electrons' plasma energy is 2.09 eV (2.4 across c and 1.4 along c). The plasmon is given for light polarised across c, where the crystal conducts best. That polarisation's ε₁ first rises through zero at 0.38 eV, but with an ε₂ of 45 that is too damped to count as a plasmon. The lowest zero that is sharp, or has little loss, is the plasmon at 19.24 eV.", "For light polarised across c, the ε₂ of the transitions between bands is already over 1 at 0.3 eV, the lowest energy that is looked at, so no onset is given. A clear window, in which it stays under 1 just above the plasmon, is looked for only where the plasmon lies under 5 eV.", "The absorption of a small sphere of it in water has no strong, clear peak between 0.5 and 5 eV, but rises to 38 μm² per μm³ by 5 eV. The sphere's plasmon needs ε₁ near −3.5 and a small ε₂.", "From 4.62 eV to 5.00 eV, ε₁ is negative for one polarisation and positive for another, and that is the widest of several such stretches. But to count as hyperbolic it has to be larger in size than ε₂ in both, and no such range is 0.05 eV wide. Within that stretch it comes nearest at 4.88 eV, where ε is 0.70 + 13i across c and −0.22 + 12i along c."]}, "run_times": {"this_property": ["r²SCAN single point with independent-particle optics (26 atoms, 300 k-points, 185 empty bands, spin-polarised): 2.4 h on 16 vCPUs (AMD EPYC)."]}}